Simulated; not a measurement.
{"formula": "Sr2La2CoFeO8", "space_group": "Pm", "property": "piezoelectric response", "method": {"name": "r²SCAN+U (U = 2.3 eV on Co and 2.5 eV on Fe), from the Berry phases and stresses of strained cells, the Born charges and the vibrations at Γ, at 0 K", "program": "dft", "known_error": "In our tests of r²SCAN on three crystals like wurtzite, d₃₃ was 2 to 20% from the measured one, and a soft crystal's coefficients, or those whose electrons' and atoms' parts largely cancel, can be much further off; none of those tests was on a magnet."}, "notes": ["The remaining notes are on the crystal's structure and ground state.", "In our tests on oxides, the gap in r²SCAN with a U missed measured ones by 0.5 eV on average, and was about as often too wide as too narrow.", "r²SCAN+U can choose the wrong magnetic order, or give one to a crystal that really has none.", "With a U, an order of the d orbitals can distort a crystal far more than it really does."], "caution": "Some of these results are doubtful; see the notes after them.", "structure": {"cell": {"a": 5.401, "b": 5.386, "c": 6.97, "beta": 112.72}, "sites": [["Sr", "1a", 0, 0, 0], ["Sr", "1b", 0.209, 0.5, 0.4233], ["La", "1a", 0.6993, 0, 0.4293], ["La", "1b", 0.4928, 0.5, 0.9924], ["Co", "1a", 0.35, 0, 0.7044], ["Fe", "1b", 0.8587, 0.5, 0.72], ["O", "1a", 0.2093, 0, 0.3756], ["O", "1a", 0.5338, 0, 0.0697], ["O", "1b", 0.0218, 0.5, 0.0341], ["O", "1b", 0.6791, 0.5, 0.3655], ["O", "2c", 0.1052, 0.2474, 0.7089], ["O", "2c", 0.6023, 0.25, 0.7163]], "relaxed_in": "r²SCAN+U (U = 2.3 eV on Co and 2.5 eV on Fe)", "starting_structure": "a calculated one from the Materials Project"}, "values": {"largest_longitudinal_e_C_per_m2": null, "largest_longitudinal_d_pC_per_N": null, "largest_shear_d_pC_per_N": null, "size_of_hydrostatic_d_pC_per_N": null, "largest_longitudinal_g_mV_m_per_N": null, "largest_thickness_coupling_k2_percent": null, "largest_shear_thickness_coupling_k2_percent": null, "largest_clamped_film_e31f_C_per_m2": null, "largest_harvesting_figure_GPa": null, "e_C_per_m2": null, "d_pC_per_N": null}, "ground_state": {"method": "r²SCAN+U", "program": "dft", "energy_above_hull_meV_per_atom": 20, "magnetic_order": "antiferromagnetic"}, "notes_on_the_results": {"notes": ["No reliable coefficients were found. A vibration at Γ is imaginary, at 42i cm⁻¹, so in r²SCAN+U the crystal would distort, unless zero-point motion or heat holds it. The response to a strain is given only at a minimum. That vibration's kinetic energy is 65% O and 31% La. Moving the atoms along the vibration at 42i cm⁻¹ would lower the space group to P1.", "The remaining notes are on the crystal's structure and ground state.", "The crystal's relaxation began in space group Amm2 with 14 atoms in the primitive cell, and didn't keep that symmetry.", "Another structure of this formula, one from the Materials Project in space group Amm2, lies 19 meV per atom below the crystal."]}, "run_times": {"this_property": ["r²SCAN+U finite-difference Γ-point phonons with their ground state (28 atoms, 100 k-points, spin-polarised): 1.7 h on 16 vCPUs (AMD EPYC).", "r²SCAN+U single point with Berry-phase polarisation, 53 runs (28 atoms, 147 k-points, spin-polarised): 57 s to 5.5 min each on 16 vCPUs, summing to 1.8 h.", "HSE06 single point (28 atoms, 24 k-points, spin-polarised): 30 min on 16 vCPUs (AMD EPYC).", "PBEsol+U single point, 2 runs (28 atoms, 32 k-points, spin-polarised): 38 to 70 s each on 4 vCPUs (AMD EPYC).", "PBEsol+U single point (28 atoms, 100 k-points, spin-polarised): 21 s on 16 vCPUs (AMD EPYC).", "PBEsol+U search for the lowest filling of the orbitals (28 atoms, 8 k-points, spin-polarised, light settings): 5.6 min on 4 vCPUs (AMD EPYC).", "PBEsol+U single point with band energies, 2 runs (28 atoms, 100 k-points, spin-polarised): 25 s (bands at 21 k-points) and 1.8 min (bands at 125 k-points) on 16 vCPUs (AMD EPYC).", "PBEsol+U DFPT permittivity and Born charges with their ground state (28 atoms, 100 k-points, 864-point k-mesh for the field's response in a reduced basis, spin-polarised): 25 min on 32 vCPUs (Intel Xeon).", "Together these used 79 vCPU-hours."]}}